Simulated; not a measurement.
{"conductor": "MoP (WC type)", "space_group": "P-6m2 (187)", "shape": "a free-standing (0001) film with both faces ending in Mo", "atoms_in_the_bare_cut's_repeat": "Mo6P5", "cover_on_the_upper_face": "O", "nominal_thickness_nm_at_r²SCAN's_lattice": 1.75, "series": ["The (0001) films of MoP (WC type) with both faces ending in Mo, with O on the upper face", "Covers on the 1.75 nm (0001) film of MoP (WC type) with both faces ending in Mo"], "about": "The ballistic conductance counts the channels that are open along the current, with the atoms at rest. It's the most that this perfect periodic structure could pass, with ideal contacts, and isn't a resistivity: a real line conducts far less once it's longer than a mean free path, and roughness can scatter its surface's states most.", "method": "Plane-wave PAW DFT in VASP, in r²SCAN, PBEsol, RPBE and PBEsol+SOC, at 450 eV, with the datasets O, P and Mo_pv, about 13 Å of vacuum and no dipole correction. The structure is r²SCAN's, and in PBEsol and RPBE it's scaled evenly to that method's own bulk volume, without being relaxed again. PBEsol+SOC adds spin–orbit coupling to PBEsol's converged potential, without further self-consistency. The self-consistent run, which gives the work function, has a Gaussian smearing of 0.06 eV, and k-points that span 60 Å or more. In its fixed potential we took the bands and their slopes at 126 k-points in r²SCAN. Our own script then continued each level linearly across its cell of that mesh, found the chemical potential at 300 K, and averaged the number of open channels over the electrons' energies. The bulk's values are calculated likewise, along the same direction. The nominal thickness is that of a layer that holds the conductor's atoms at the bulk's mean volume for an atom. The adsorption energy is over the bare film and half of a molecule of O2, at 0 K and with no zero-point energy, so a negative one binds. 1 fΩ m² is 10⁻¹⁵ Ω m², and one quantum is 77.5 µS.", "structure_found_by": "It's a flat cut through the crystal. It keeps r²SCAN's bulk lattice along its plane, in the shortest repeat. PBEsol relaxed all its atoms, both as cut and from a shaken start with no symmetry. The shaken one ended no lower, to within 5 meV, so r²SCAN then relaxed the other. Longer repeats and other packings weren't searched, so it needn't be the lowest form, and a real film might reconstruct or break up. One O atom in each 2 of those repeats was then set on the upper face at 6 places in turn, and the whole film was shaken and relaxed in PBEsol. Those ended up to 1.10 eV apart, and r²SCAN relaxed the lowest, in any symmetry that it nearly had and that cost it no energy. It did the same for the next that was over 0.02 eV higher, and this is the lower of the two. Other coverages, other orders and starts beneath the face weren't tried. The cover has one atom in every 2 repeats of the bare film, or 5.5 per nm². It's perfectly ordered, so it changes the bands but scatters nothing. Its atoms lie 3.2 Å apart, in rows that are 5.6 Å apart and run at 60° to [11-20] and 30° to [1-100]. r²SCAN's relaxation has 0.1 eV of smearing, and k-points that span 40 Å or more. With those it also tried a start with parallel moments and one with mixed signs. No moment of 0.1 μB stayed that lowers the cell by 3 meV, so the final runs start with no spin.", "tests": "Our sums gave free electrons' exact conductance within 1% in one, two and three dimensions, but they can miscount at a node or a small gap, usually upwards, unless the mesh there is very fine. Several metals' bulk conductances are within about 1% of those that a second code, our DFT code, gave by another method, and CoSi's and CuAl2's within 3%. A finer mesh moved most tested bulks' by at most about 1%. In seven films, of Cu, Ru, Mo, NiAl, MoP, CoSi and NbAs, a cutoff of 600 eV, 5 Å more vacuum, denser k-points or a finer mesh for the bands moved r²SCAN's conductance by at most 1.1%, its excess energy by 0.4% and its work function by 0.03 eV (0.7%). ", "lab_check": "The conductance hasn't been checked against measurements. The work functions missed our check, on 24 clean faces of ten elements, in films of 1.5 nm or more, against Derry, Kern and Worth's recommended values (as arXiv:1902.07811 quotes them). On average r²SCAN's were 0.28 eV (5.9%) off, PBEsol's 0.20 eV (4.2%) and RPBE's 0.41 eV (8.7%), mostly too low, where our mark was 5%. Their changes between faces were 38 to 43% off, against a mark of 35%, though about 89% had the right sign.", "results": {"r²SCAN": {"ballistic_conductance_along": {"[11-20]": {"in_quanta_of_2e2_over_h_per_nm_of_width": 11.2, "per_area_of_the_cross_section_per_fOhm_m2": 0.494, "the_bulk's_per_fOhm_m2": 0.6, "over_the_bulk's": 0.824, "over_the_bare_film's": 0.893, "quanta_with_the_chemical_potential_shifted_by_eV": {"-0.2": 11.3, "-0.1": 10.7, "+0.1": 11.0, "+0.2": 11.2}, "conductivity_over_the_bulk's_if_all_states_had_one_lifetime": 0.526}, "[1-100]": {"in_quanta_of_2e2_over_h_per_nm_of_width": 11.8, "per_area_of_the_cross_section_per_fOhm_m2": 0.525, "the_bulk's_per_fOhm_m2": 0.593, "over_the_bulk's": 0.884, "over_the_bare_film's": 0.931, "quanta_with_the_chemical_potential_shifted_by_eV": {"-0.2": 12.0, "-0.1": 11.8, "+0.1": 11.5, "+0.2": 11.9}, "conductivity_over_the_bulk's_if_all_states_had_one_lifetime": 0.581}}, "density_of_states_at_the_chemical_potential_per_eV_and_atom_of_the_conductor": 0.421, "the_bulk's_density_of_states": 0.369, "mean_of_the_two_faces'_work_functions_eV": 4.49, "adsorption_energy_eV_per_atom": -4.29}, "PBEsol": {"lengths_scaled_by": 0.993, "ballistic_conductance_along": {"[11-20]": {"in_quanta_of_2e2_over_h_per_nm_of_width": 11.9, "per_area_of_the_cross_section_per_fOhm_m2": 0.529, "the_bulk's_per_fOhm_m2": 0.628, "over_the_bulk's": 0.842, "over_the_bare_film's": 0.848, "quanta_with_the_chemical_potential_shifted_by_eV": {"-0.2": 12.0, "-0.1": 11.6, "+0.1": 11.6, "+0.2": 11.4}, "conductivity_over_the_bulk's_if_all_states_had_one_lifetime": 0.518}, "[1-100]": {"in_quanta_of_2e2_over_h_per_nm_of_width": 12.6, "per_area_of_the_cross_section_per_fOhm_m2": 0.562, "the_bulk's_per_fOhm_m2": 0.62, "over_the_bulk's": 0.907, "over_the_bare_film's": 0.889, "quanta_with_the_chemical_potential_shifted_by_eV": {"-0.2": 12.6, "-0.1": 12.6, "+0.1": 12.2, "+0.2": 12.3}, "conductivity_over_the_bulk's_if_all_states_had_one_lifetime": 0.572}}, "density_of_states_at_the_chemical_potential_per_eV_and_atom_of_the_conductor": 0.477, "the_bulk's_density_of_states": 0.384, "mean_of_the_two_faces'_work_functions_eV": 4.5, "adsorption_energy_eV_per_atom": -4.35}, "RPBE": {"lengths_scaled_by": 1.0061, "ballistic_conductance_along": {"[11-20]": {"in_quanta_of_2e2_over_h_per_nm_of_width": 11.8, "per_area_of_the_cross_section_per_fOhm_m2": 0.518, "the_bulk's_per_fOhm_m2": 0.604, "over_the_bulk's": 0.858, "over_the_bare_film's": 0.87, "quanta_with_the_chemical_potential_shifted_by_eV": {"-0.2": 11.7, "-0.1": 11.4, "+0.1": 11.6, "+0.2": 11.2}, "conductivity_over_the_bulk's_if_all_states_had_one_lifetime": 0.544}, "[1-100]": {"in_quanta_of_2e2_over_h_per_nm_of_width": 12.3, "per_area_of_the_cross_section_per_fOhm_m2": 0.541, "the_bulk's_per_fOhm_m2": 0.597, "over_the_bulk's": 0.906, "over_the_bare_film's": 0.893, "quanta_with_the_chemical_potential_shifted_by_eV": {"-0.2": 12.3, "-0.1": 12.3, "+0.1": 12.0, "+0.2": 12.1}, "conductivity_over_the_bulk's_if_all_states_had_one_lifetime": 0.59}}, "density_of_states_at_the_chemical_potential_per_eV_and_atom_of_the_conductor": 0.485, "the_bulk's_density_of_states": 0.408, "mean_of_the_two_faces'_work_functions_eV": 4.27, "adsorption_energy_eV_per_atom": -3.8}, "PBEsol+SOC": {"lengths_scaled_by": 0.993, "ballistic_conductance_along": {"[11-20]": {"in_quanta_of_2e2_over_h_per_nm_of_width": 11.8, "per_area_of_the_cross_section_per_fOhm_m2": 0.526, "the_bulk's_per_fOhm_m2": 0.627, "over_the_bulk's": 0.839, "over_the_bare_film's": 0.858, "quanta_with_the_chemical_potential_shifted_by_eV": {"-0.2": 11.9, "-0.1": 11.5, "+0.1": 11.5, "+0.2": 11.2}, "conductivity_over_the_bulk's_if_all_states_had_one_lifetime": 0.515}, "[1-100]": {"in_quanta_of_2e2_over_h_per_nm_of_width": 12.5, "per_area_of_the_cross_section_per_fOhm_m2": 0.556, "the_bulk's_per_fOhm_m2": 0.619, "over_the_bulk's": 0.897, "over_the_bare_film's": 0.895, "quanta_with_the_chemical_potential_shifted_by_eV": {"-0.2": 12.6, "-0.1": 12.6, "+0.1": 12.1, "+0.2": 12.1}, "conductivity_over_the_bulk's_if_all_states_had_one_lifetime": 0.564}}, "density_of_states_at_the_chemical_potential_per_eV_and_atom_of_the_conductor": 0.472, "the_bulk's_density_of_states": 0.385}}, "agreement_on_the_conductance_per_area": {"[11-20]": {"range_across_methods_as_percent_of_their_mean": 7, "it_is": "below the bulk's in every method"}, "[1-100]": {"range_across_methods_as_percent_of_their_mean": 7, "it_is": "below the bulk's in every method"}}, "inside_the_film": {"about": "In r²SCAN. The shares of the conductance along [11-20] weigh each state by its projections on the atoms' spheres, which favour d orbitals.", "layers": 11, "spacings_of_the_top_layers_in_the_bulk_and_here_A": [[1.59, 1.48], [1.59, 1.652], [1.59, 1.577]], "the_cover": {"atoms_per_nm2": 5.5, "height_over_the_conductor's_highest_atom_A": 1.08, "bonds_within_1.25_times_its_shortest_A": {"Mo": [2.01, 2.15, 2.15]}, "percent_of_the_conductance": 0.7}, "percent_of_the_conductance_by_layer_from_the_top": [["Mo2", 15.9], ["P2", 0.4], ["Mo2", 16.0], ["P2", 0.7], ["Mo2", 13.2], ["P2", 1.0], ["Mo2", 13.2], ["P2", 1.0], ["Mo2", 18.6], ["P2", 0.7], ["Mo2", 18.6]]}, "structure_in_r²SCAN": {"repeat_A": [[4.8539, 2.8024, 0.0], [-1.618, 2.8024, 0.0]], "currents'_directions": {"[11-20]": [1.0, 0.0, 0.0], "[1-100]": [0.0, -1.0, 0.0]}, "atoms_A": [["Mo", -0.004, 0.012, 7.58], ["P", 1.614, 0.946, 8.97], ["Mo", -0.003, 0.012, 10.658], ["P", 1.614, 0.946, 12.231], ["Mo", -0.002, 0.013, 13.847], ["P", 1.616, 0.947, 15.444], ["Mo", -0.002, 0.013, 17.035], ["P", 1.606, 0.942, 18.65], ["Mo", -0.035, -0.006, 20.233], ["P", 1.618, 0.948, 21.755], ["Mo", 0.115, 0.081, 23.371], ["Mo", 1.614, 2.814, 7.58], ["P", 3.232, 3.749, 8.971], ["Mo", 1.614, 2.814, 10.658], ["P", 3.233, 3.749, 12.233], ["Mo", 1.614, 2.814, 13.848], ["P", 3.232, 3.748, 15.439], ["Mo", 1.616, 2.816, 17.037], ["P", 3.246, 3.757, 18.642], ["Mo", 1.647, 2.833, 20.214], ["P", 3.242, 3.754, 21.996], ["Mo", 1.527, 2.764, 23.34], ["O", 1.581, 0.927, 24.449]]}, "run_times": ["r²SCAN relaxation of a bulk crystal, in VASP, 4 runs (1 to 2 atoms): 13 to 80 s each on 16 vCPUs (AMD EPYC).", "r²SCAN bands of a bulk crystal, in VASP (2 atoms): 307 s on 16 vCPUs (AMD EPYC).", "PBEsol relaxation of a bulk crystal, in VASP, 4 runs (1 to 2 atoms): 6 to 25 s each on 16 vCPUs (AMD EPYC).", "PBEsol bands of a bulk crystal, in VASP (2 atoms): 85 s on 16 vCPUs (Intel Xeon).", "RPBE relaxation of a bulk crystal, in VASP, 4 runs (1 to 2 atoms): 9 to 28 s each on 16 vCPUs (AMD EPYC).", "RPBE bands of a bulk crystal, in VASP (2 atoms): 112 s on 16 vCPUs (AMD EPYC).", "PBEsol bands with spin–orbit coupling of a bulk crystal, in VASP (2 atoms): 344 s on 16 vCPUs (AMD EPYC).", "PBEsol relaxation of a film, in VASP, 2 runs (11 atoms): 150 to 601 s each on 16 vCPUs (AMD EPYC).", "r²SCAN relaxation of a film, in VASP (11 atoms): 551 s on 16 vCPUs (AMD EPYC).", "r²SCAN single point of a film, in VASP, 3 runs (11 atoms): 535 to 872 s each on 16 vCPUs (AMD EPYC).", "r²SCAN bands of a film, in VASP (11 atoms): 570 s on 16 vCPUs (AMD EPYC).", "r²SCAN single point of a bulk crystal, in VASP, 2 runs (1 to 2 atoms): 17 to 59 s each on 16 vCPUs (AMD EPYC, Intel Xeon).", "PBEsol bands of a film, in VASP (11 atoms): 339 s on 16 vCPUs (AMD EPYC).", "PBEsol single point of a bulk crystal, in VASP, 2 runs (1 to 2 atoms): 12 to 16 s each on 16 vCPUs (AMD EPYC, Intel Xeon).", "RPBE bands of a film, in VASP (11 atoms): 304 s on 16 vCPUs (AMD EPYC).", "RPBE single point of a bulk crystal, in VASP, 2 runs (1 to 2 atoms): 9 to 16 s each on 16 vCPUs (AMD EPYC).", "PBEsol bands with spin–orbit coupling of a film, in VASP (11 atoms): 980 s on 16 vCPUs (Intel Xeon).", "PBEsol relaxation of a film, in VASP, 8 runs (23 atoms): 90 to 2,547 s each on 32 vCPUs (AMD EPYC, Intel Xeon).", "PBEsol relaxation of a film, in VASP, which ended unfinished (23 atoms): 3,870 s on 32 vCPUs (AMD EPYC).", "r²SCAN relaxation of a film, in VASP, 2 runs (23 atoms): 1,438 to 2,717 s each on 32 vCPUs (AMD EPYC, Intel Xeon).", "r²SCAN single point of a film, in VASP, 4 runs (23 atoms): 1,100 to 1,785 s each on 32 vCPUs (AMD EPYC, Intel Xeon).", "r²SCAN bands of a film, in VASP (23 atoms): 4,002 s on 32 vCPUs (AMD EPYC).", "r²SCAN relaxation of a molecule, in VASP, 2 runs (2 atoms): 24 to 63 s each on 16 vCPUs (AMD EPYC).", "r²SCAN single point of a molecule, in VASP (2 atoms): 34 s on 16 vCPUs (AMD EPYC).", "PBEsol bands of a film, in VASP (23 atoms): 1,738 s on 32 vCPUs (AMD EPYC).", "PBEsol single point of a film, in VASP (11 atoms): 296 s on 16 vCPUs (AMD EPYC).", "PBEsol relaxation of a molecule, in VASP, 2 runs (2 atoms): 14 to 30 s each on 16 vCPUs (AMD EPYC).", "PBEsol single point of a molecule, in VASP (2 atoms): 14 s on 16 vCPUs (AMD EPYC).", "RPBE bands of a film, in VASP (23 atoms): 1,040 s on 32 vCPUs (AMD EPYC).", "RPBE single point of a film, in VASP (11 atoms): 259 s on 16 vCPUs (Intel Xeon).", "RPBE relaxation of a molecule, in VASP, 2 runs (2 atoms): 17 to 28 s each on 16 vCPUs (AMD EPYC).", "RPBE single point of a molecule, in VASP (2 atoms): 13 s on 16 vCPUs (AMD EPYC).", "PBEsol bands with spin–orbit coupling of a film, in VASP (23 atoms): 2,930 s on 32 vCPUs (Intel Xeon)."]}